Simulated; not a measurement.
{"step": "Zn(C2H5)F* → Zn(C2H5)* + F*", "face": "Mo(110)", "about": "Part of a network of reactions for the thermal atomic layer deposition of Mo on itself. The slab was cut from the crystal at rev-vdW-DF2's lattice (a = 3.149 Å), and is 6.7 Å thick, with its lowest 50% of atoms held. In rev-vdW-DF2's tests of this slab with Cl, CO and an adatom, a finer k-mesh than the energies' moved an energy of adsorption by up to 0.03 eV (1.5%), a wider cell (where the site was the same) by 0.02 eV (0.8%), and more held layers by 0.02 eV (0.9%), where the percentages are of those energies' mean size. ", "method": "Plane-wave PAW DFT in our DFT code. rev-vdW-DF2 made the structures and vibrations, from starts that learned potentials proposed, and r²SCAN+rVV10, optB88-vdW and RPBE are single points on those structures. optB88-vdW is close kin to rev-vdW-DF2, so their agreement shows little, and RPBE has no dispersion, so it binds large fragments too weakly. A star marks what is adsorbed. Each fragment is alone in its cell on a clean face, where a film that grows is crowded and rough. Energies are electronic, with no zero-point energy unless they say so. The slab is Mo64, with its lowest 32 atoms held, in a cell of 1.12 nm² by 25 Å, with a dipole correction. Its k-mesh is 2×2 shifted for structures and 3×3 for energies, which are extrapolated from a Gaussian smearing of 0.2 eV. Each energy had a search for lower electronic states. rev-vdW-DF2's also tested for a magnet, and the other methods have spin only where it found one. Wavenumbers are with the slab held still, so by the reduced mass the stretch of a bond to one of its atoms is too low, by up to about half where that atom is much the lighter. Reactants and products are each at their lowest found, and apart, from runs that aren't among those timed here. Free molecules and solids were relaxed in rev-vdW-DF2 too, in cells and meshes of their own, and each method has one cutoff for them and the slab. Atoms count as bonded within 1.22 times the sum of their covalent radii plus 0.1 Å, and hollows of different stacking aren't told apart.", "search": "The learned potential PET-MAD began 18 scans and 40 guesses with the bonds half made, and refined the lowest, which it also tried at 24 other places. Another learned potential climbed from 32 copies of the lowest tops. DFT tried 1 of the lowest paths, and a lower one may exist. Moves between sites and conformers are taken to be faster than the step. One calculator jumped between all these structures, which is the likely cause of any warning on its trajectory's energy.", "known_errors": ["Against 15 barriers of small molecules on Ru, Rh, Ir and NiAl, derived from measurements (three are those of functionals that match molecular beams, one of them RPBE), the mean absolute error was 0.41 eV (46% of the mean size) in rev-vdW-DF2, 0.50 (55%) in r²SCAN+rVV10, 0.35 (39%) in optB88-vdW and 0.16 (18%) in RPBE. On average rev-vdW-DF2 put the 7 from the gas 0.56 eV (77%) too low, the 5 splittings on the surface 0.29 eV (31%) too low and the 3 recombinations 0.28 eV (22%) too high. In rev-vdW-DF2, 29 differences between them of over 0.2 eV (0.87 on average) were 58% off, and 86% had the right sign. So rev-vdW-DF2 missed our pass mark (0.2 eV and 25%, with differences under 50% off and 85% right in sign). RPBE met it. Trends between faces are barely tested. No measured case had a halogen, a precursor or a large ligand, or was on Mo or a silicide.", "In all 26 whole reactions that were checked against tabulated enthalpies (of metal halides, carbonyls and RuO₄), all four methods put the way from the gaseous precursor to the film too far uphill, by a mean 1.6 to 1.9 eV a molecule (47% to 57% of the mean size). Their spread doesn't show this error, and how it's shared among the steps is unknown.", "A random 162 steps were searched again on PET-MAD alone, about three times as hard and from another seed. In rev-vdW-DF2 its top was over 0.1 eV lower (about 14% of a typical barrier) in 24, and that much higher in 11. Only 10 of the lower ones were converged saddles that lead to the products, and those were at most 0.5 eV lower.", "As a test of the program alone, VASP made r²SCAN+rVV10 single points on the same structures for 1099 steps of smaller fragments without spin. Its barriers differed from our DFT code's by a mean 0.004 eV (0.6% of their mean size), and by at most 0.03."], "outcome": "On the lowest proposed path DFT found no saddle, and its start relaxed straight to the products. The top is no stationary point: DFT relaxed it with its reacting coordinates held where PET-MAD's path was highest, and with springs on any other bond within the adsorbate that was about to part.", "top_above_the_reactants_eV": {"rev-vdW-DF2": -0.07, "r²SCAN+rVV10": -0.03, "optB88-vdW": -0.13, "RPBE": -0.6, "range": "0.57 eV, 275% of their mean size (0.10 eV without RPBE)"}, "top_above_the_free_molecule_eV": {"rev-vdW-DF2": -1.89, "r²SCAN+rVV10": -2.23, "optB88-vdW": -1.97, "RPBE": -1.13, "range": "1.10 eV, 61% of their mean size (0.34 eV without RPBE)", "signs": "agree"}, "reaction_energy_eV": {"rev-vdW-DF2": -0.42, "r²SCAN+rVV10": -0.39, "optB88-vdW": -0.48, "RPBE": -0.9, "range": "0.51 eV, 93% of their mean size (0.09 eV without RPBE)", "signs": "agree"}, "rates": {"about": "By transition-state theory, at kT/h over the highest in free energy of the top and the two sides, with no tunnelling, diffusion or count of equivalent paths. Where two fragments meet, a constant is per site, and is to be multiplied by both coverages. The adsorbate's atoms vibrate harmonically on a rigid slab, with imaginary modes and those under 50 cm⁻¹ raised to that, which understates the entropy of what is loosely bound.", "°C": [200, 300, 400], "forward": "In every method its free energy only falls, so it's at the theory's ceiling of kT/h, about 1e13 per s.", "backward": {"rev-vdW-DF2_zero_point_change_to_the_top_eV": 0.0, "rev-vdW-DF2_prefactor_over_the_top_at_300_°C_per_s": "2.3e+12", "log10_rate_constant_per_s": {"rev-vdW-DF2": [7.7, 8.5, 9.0], "r²SCAN+rVV10": [8.0, 8.7, 9.2], "optB88-vdW": [7.1, 7.9, 8.6], "RPBE": [2.6, 4.2, 5.4], "range": [5.4, 4.5, 3.8], "range_without_RPBE": [0.9, 0.8, 0.6]}}, "from_the_gas": {"about": "Of an ideal gas that is trapped at every collision, and then either leaves or takes this step, on 15 sites a nm².", "collisions_per_site_and_s_at_10_Pa": [7600.0, 6900.0, 6400.0], "log10_chance_per_collision": {"rev-vdW-DF2": [0.0, 0.0, 0.0], "r²SCAN+rVV10": [0.0, 0.0, 0.0], "optB88-vdW": [0.0, 0.0, 0.0], "RPBE": [0.0, -0.1, -0.3], "range": [0.0, 0.1, 0.3], "range_without_RPBE": [0.0, 0.0, 0.0]}}}, "in_rev-vdW-DF2": {"apart": {"Zn(C2H5)F*": "Zn to 4 Mo; C to 1 Mo; H to 1 Mo; F to 1 Mo", "Zn(C2H5)*": "Zn to 3 Mo", "F*": "F to 3 Mo"}, "along_the_path": {"top": {"eV_against_the_top_on_the_structures_mesh": 0.0, "parting_Zn1–F9_Å": 2.09, "bonded": "Zn to 3 Mo; F to 1 Mo"}, "after": {"eV_against_the_top_on_the_structures_mesh": -0.3, "parting_Zn1–F9_Å": 3.05, "bonded": "Zn to 3 Mo; F to 3 Mo"}}, "at_the_top": {"bonds_to_the_slab_Å": {"Zn1–Mo(s)": [2.76, 2.8, 2.86], "F9–Mo(s)": [2.05]}, "own_bonds_Å": {"Zn1–C2": 1.98, "C2–H3": 1.1, "C2–H4": 1.1, "C2–C5": 1.52, "C5–H6": 1.1, "C5–H7": 1.1, "C5–H8": 1.1, "Zn1–F9": 2.09}, "bader_charge_e": -0.53, "bader_charges_e": {"Zn1": 0.46, "C2": -0.25, "H3": -0.0, "H4": -0.0, "C5": 0.04, "H6": -0.02, "H7": -0.02, "H8": -0.01, "F9": -0.72}, "work_function_eV": {"clean": 4.84, "with_it": 4.86}, "d_band_centre_of_the_bonded_atoms_when_clean_eV": -0.21, "largest_move_of_a_slab_atom_Å": 0.16, "wavenumbers_cm-1": "33i 15 48 53 68 76 120 220 227 238 409 485 595 887 922 998 1111 1204 1360 1399 1437 1442 2911 2937 2964 2974 2995", "structure_Å": "Zn1 0.00 0.00 2.29; C2 -0.42 -0.65 4.11; H3 0.52 -1.03 4.51; H4 -0.68 0.26 4.68; C5 -1.54 -1.68 4.16; H6 -2.47 -1.31 3.72; H7 -1.27 -2.60 3.61; H8 -1.76 -1.98 5.20; F9 1.87 0.92 2.11; Mo(s) -0.44 -1.46 -0.01; Mo(s) -1.32 1.13 0.01; Mo(s) 1.36 1.20 0.15"}}, "notes": ["No barrier was sought between the gas and its adsorbed state.", "In rev-vdW-DF2, optB88-vdW, RPBE the top lies below the reactants or the products, so the barrier is only the rise to the higher of those."], "run_times": ["a search for a fragment's poses with the learned potential PET-MAD (73 atoms): 601 s on 16 vCPUs (Intel Xeon).", "a search for a step's saddles with the learned potential PET-MAD (73 atoms): 561 s on 16 vCPUs (AMD EPYC).", "rev-vdW-DF2 search for a saddle and its ends in our DFT code, with the learned potential PET-MAD choosing the steps (73 atoms): 631 s on 16 vCPUs (Intel Xeon).", "rev-vdW-DF2 relaxation of a slab in our DFT code (64 atoms): 29 s on 16 vCPUs (AMD EPYC).", "rev-vdW-DF2 single point on a slab in our DFT code, with a search for lower electronic states, 3 runs (64 to 73 atoms): 20 to 323 s each on 16 vCPUs (AMD EPYC).", "r²SCAN+rVV10 single point on a slab in our DFT code, with a search for lower electronic states, 2 runs (64 to 73 atoms): 154 to 166 s each on 16 vCPUs (AMD EPYC).", "optB88-vdW single point on a slab in our DFT code, with a search for lower electronic states, 2 runs (64 to 73 atoms): 41 to 80 s each on 16 vCPUs (AMD EPYC, Intel Xeon).", "RPBE single point on a slab in our DFT code, with a search for lower electronic states, 2 runs (64 to 73 atoms): 45 to 65 s each on 16 vCPUs (AMD EPYC, Intel Xeon).", "searches for saddles and their ends with a learned potential, and not DFT (73 atoms): 15 s on one shared H100.", "rev-vdW-DF2 force constants of an adsorbate by finite differences in our DFT code, 2 runs (73 atoms): 386 to 1,446 s each on 16 vCPUs (AMD EPYC, Intel Xeon)."]}